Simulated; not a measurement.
{"formula": "Ta3Ga2", "space_group": "P4/mbm", "property": "phonon-limited electrical resistivity", "method": {"name": "Harmonic phonons and their coupling to the electrons by linear response in r²SCAN, without spin–orbit coupling, and then the Boltzmann equation, whose result our own script scales to the converged plasma energy", "program": "dft", "known_error": "In our tests it gave 0.35 to 1.6 times the measured resistivities of 37 compounds, and typically 0.85 times."}, "notes": ["The mesh of phonons stands for a supercell 12 Å wide. The electrons' smearing of 0.4 eV, with which the phonons were calculated, can hide a weak charge-density wave. For the sums over the Fermi surface, the phonons and their coupling were interpolated onto a much denser mesh.", "The resistivity that is given without an axis is the inverse of the conductivity's mean over directions, the mean free path is a mean too, and the plasma energy a root mean square.", "Spin–orbit coupling is left out, which may matter with Ta.", "In our tests on 20 superconductors, λ in r²SCAN was typically 1.5 times the value inferred from experiment."], "caution": "Some of these results are doubtful; see the notes after them.", "values": {"resistivity_300K_microohm_cm": 17, "resistivity_by_axis_300K_microohm_cm": {"a": 25, "c": 11}, "resistivity_rise_300K_percent_per_K": 0.36, "resistivity_77K_microohm_cm": 2.9, "resistivity_of_8nm_wire_along_best_of_three_axes_300K_microohm_cm": 23, "current_weighted_mean_free_path_300K_nm": 11, "drude_lifetime_300K_fs": 18, "electronic_thermal_conductivity_by_wiedemann_franz_300K_W_per_m_K": 42, "plasma_energy_eV": 3.9, "plasma_energy_by_axis_eV": {"a": 3.2, "c": 5.0}, "root_mean_square_fermi_speed_1e6_m_per_s": 0.57, "states_of_both_spins_at_fermi_level_per_eV_per_atom": 0.29, "electron_phonon_coupling_lambda": 0.22, "transport_electron_phonon_coupling": 0.23, "phonon_energy_below_which_half_of_the_transport_coupling_lies_meV": 14, "phonon_energy_below_which_half_of_the_resistivity_at_77K_lies_meV": 13}, "structure": {"cell": {"a": 6.854, "c": 3.495}, "sites": [["Ta", "2a", 0, 0, 0], ["Ta", "4h", 0.1753, 0.6753, 0.5], ["Ga", "4g", 0.3744, 0.8744, 0]], "relaxed_in": "r²SCAN", "starting_structure": "a calculated one from the Materials Project"}, "ground_state": {"method": "r²SCAN", "program": "dft", "energy_above_hull_meV_per_atom": 0, "magnetic_order": "none"}, "notes_on_the_results": {"notes": ["In μΩ cm, the resistivity is 1207 times the transport coupling, λ_tr, over the square of the plasma energy in eV, times 0.96 for how fully 300 K excites the phonons, and times 1.00 for the rest: the current favours the states that scatter least, and the bands change within kT of the Fermi level. The rise with temperature and the value at 77 K are by Ziman's formula, which at 77 K lay 10 to 80% above the full Boltzmann equation in our tests.", "The wire is a square one along c, the best of three directions at right angles, whose walls scatter every electron diffusely. Wires in other directions may differ: in our two tests on cubic metals, they gave up to 7% more in NiAl, and about twice as much in ReO₃.", "The mean free path isn't scaled to the converged plasma energy, and its convergence with the mesh for the Fermi surface wasn't checked. With an eighth of the points on the mesh for the Fermi surface, the resistivity comes out within 1%, and the wire's differs by 1%. The full mesh's density of states is within 3% of the converged one. The phonons' own mesh wasn't refined. At q = (0.5, 0, 0) and q = (0.5, 0, 0.5) in the reciprocal axes of the cell that is given, where a distortion would double the primitive cell, the phonons are merely interpolated, so an instability there could be missed."]}, "run_times": {"this_property": ["r²SCAN single point, 2 runs (10 atoms): 7 s (72 k-points) and 19 s (500 k-points) on 4 vCPUs (AMD EPYC).", "r²SCAN relaxation (10 atoms, 224 k-points, 3 steps): 15 s on 4 vCPUs (AMD EPYC).", "r²SCAN DFPT electron–phonon coupling with its ground state, Boltzmann resistivity and Eliashberg equations (10 atoms, 216 k-points, 8-point q-mesh, 4,096-point fine k- and q-mesh): 46 min on 60 vCPUs (Intel Xeon).", "Together these used 46 vCPU-hours."]}}